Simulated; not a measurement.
{"material": "Ba₀.₅Pb₀.₅TiO₃/BaTiO₃ on NdScO₃(001)", "family": "junctions of perovskite oxides", "design": {"substrate": "NdScO3", "face": "001", "first": "Ba0.5Pb0.5TiO3", "second": "BaTiO3"}, "junction": "Ba₀.₅Pb₀.₅TiO₃/BaTiO₃ on NdScO₃(001)", "structure": "perovskite", "substrate": "NdScO₃", "face": "(001)", "method": {"program": "dft", "version": "0.2.0 for most permittivities and relaxations of superlattices", "settings": "PAW at 520 eV. Each layer is relaxed in r²SCAN as a strained bulk crystal. Its band edges are those of a dielectric-dependent hybrid, which is PBE0 with its share of exact exchange set once to the inverse of the layer's electronic permittivity in r²SCAN. r²SCAN adds the shifts from a finer k-mesh and from spin–orbit coupling. The potentials at the atoms of an r²SCAN superlattice line up the two layers, whose middles are held while the interfaces relax, and the barriers are the mean of its two interfaces'."}, "check_against_measurements": {"summary": "The barrier for holes was compared with five measured junctions (Schafranek et al., 2011; Treske et al., 2015; Baniecki et al., 2017; Kim et al., 2019; Hoffmann et al., 2026), which are too few for a verdict. Two of the five are photoemission values that their authors think 0.3 and 0.4 eV too small, and two more junctions were left out since laboratories disagree. Its mean error was 0.58 eV in a value, more than the measured values' mean size of 0.34 eV, and 0.43 eV in a change between two junctions, which beats predicting no change (0.73 eV) only through one of the five. Two barriers calculated as 1.1 eV were measured as 0.16 and 0.30 eV, and one calculated as −0.54 eV as 0.15 eV. HSE06, which hadn't been chosen beforehand, did better on the same five, with 0.37 eV in a value and 0.16 eV in a change. The barrier for electrons did worse than predicting no change, with a mean error of 1.2 eV on six junctions, whose values were derived from valence offsets and gaps, or from tunnelling fits that their authors call underestimates (Kim et al., 2017 and 2019; Cho et al., 2021). Alloys and the gaps are unchecked.", "properties": {"barrier for holes": {"bar": "missed, with too few cases, an error in a change of 0.43 eV, against a bar of 0.35 and 0.73 for predicting no change, and an error in a value of 0.58 eV, against a bar of 0.17", "least_change_taken_as_resolved": "0.75 eV"}}, "failed": {"barrier for electrons": "an error in a change of 0.83 eV, against a bar of 0.13 and 0.27 for predicting no change"}}, "warnings": "An alloy is one small ordered cell, the interfaces are undoped, and the atoms don't vibrate. Whether a layer could be grown, or would relax its strain, separate or take another structure, is untested. Each bulk layer keeps a centre of inversion, so a ferroelectric is calculated unpolarised. The superlattice's free planes can polarise. In five junctions with a titanate, barring their moves in the plane changed the r²SCAN line-up by up to 0.05 eV. Relaxed in the DFT code's r²SCAN, eleven alloys' lattice constants lay from 0.1% below to 0.8% above the interpolated ones, so an alloy's strains can be out by that much. Two B cations in equal amounts are in rock-salt order, whose gap may be far from a random alloy's. The layers share an AO plane at one interface and a BO₂ plane at the other, and the barriers are the mean of the two. Those planes leave no charge even where the cations' valences differ, so any electron gas is left out.", "definitions": "The barrier for electrons is the second layer's conduction edge less the first's, and that for holes is the first's valence edge less the second's. Of the four methods, the last is the result, and the only one that the check against measurements speaks of. The substrate only sets the lattice in the plane. Strain is positive under tension, against a lattice that in an alloy is interpolated linearly between calculated ones.", "barriers_from_the_first_layer_into_the_second_eV": {"r²SCAN": {"electrons": -0.052, "holes": 0.29}, "HSE06": {"electrons": -0.094, "holes": 0.566}, "dielectric-dependent hybrid": {"electrons": -0.03, "holes": 0.551}, "that hybrid with spin–orbit coupling": {"electrons": -0.017, "holes": 0.555}}, "calculated_alignment": "between straddling and staggered, as one barrier is under 0.1 eV", "layers": [{"material": "Ba₀.₅Pb₀.₅TiO₃", "is_an_ordered_model_of_an_alloy": true, "strains_along_the_cell_vectors_in_the_plane_percent": [1.37, 1.37], "principal_strains_in_the_plane_percent": [1.37, 1.37], "strain_along_the_growth_percent": -0.99, "mean_bonds_A": {"Ti–O": 1.994}, "mean_B_O_B_angles_degrees": {"in the plane": 179.3, "across the plane": 180.0}, "electronic_permittivity_r2scan": 6.76, "share_of_exact_exchange": 0.148, "orbitals_of_the_edges_r2scan": {"valence": {"O 2p": 0.758, "Pb 6s": 0.241}, "conduction": {"Ti 3d": 0.998}}, "gap_eV": {"r²SCAN": 1.895, "HSE06": 2.711, "dielectric-dependent hybrid": 2.644, "that hybrid with spin–orbit coupling": 2.615}, "structure_before_relaxing_A": {"symbols": ["O", "O", "O", "O", "O", "O", "O", "O", "O", "O", "O", "O", "Ti", "Ti", "Ti", "Ti", "Ba", "Pb", "Ba", "Pb"], "cell": [[5.683, 0.0, 0.0], [0.0, 5.683, 0.0], [0.0, 0.0, 7.864365]], "positions": [[1.278675, 1.562825, -0.196586], [4.120175, 1.278675, 0.196586], [1.562825, 4.404325, -0.196586], [4.404325, 4.120175, 0.196586], [0.284183, 0.0, 1.966091], [2.557317, 2.8415, 1.966091], [1.278675, 1.562825, 4.128769], [4.120175, 1.278675, 3.735596], [1.562825, 4.404325, 4.128769], [4.404325, 4.120175, 3.735596], [-0.284183, 0.0, 5.898274], [3.125683, 2.8415, 5.898274], [0.0, 0.0, 0.0], [2.8415, 2.8415, 0.0], [0.0, 0.0, 3.932183], [2.8415, 2.8415, 3.932183], [2.8415, 0.0, 1.966091], [0.0, 2.8415, 1.966091], [2.8415, 0.0, 5.898274], [0.0, 2.8415, 5.898274]]}, "structure_after_relaxing_A": {"symbols": ["O", "O", "O", "O", "O", "O", "O", "O", "O", "O", "O", "O", "Ti", "Ti", "Ti", "Ti", "Ba", "Pb", "Ba", "Pb"], "cell": [[5.683, 0.0, 0.0], [0.0, 5.683, 0.0], [0.0, 0.0, 7.850546]], "positions": [[1.412197, 1.429304, 7.850356], [4.270785, 1.429284, 0.000337], [1.412215, 4.253716, 7.850209], [4.270803, 4.253696, 0.00019], [0.000311, -0.000163, 1.962637], [2.841083, 2.841595, 1.962637], [1.412197, 1.429304, 3.925463], [4.270785, 1.429284, 3.924936], [1.412215, 4.253716, 3.92561], [4.270803, 4.253696, 3.925083], [5.682689, 0.000163, 5.88791], [2.841917, 2.841405, 5.88791], [-0.0, -0.0, 0.0], [2.8415, 2.8415, 0.0], [-0.0, -0.0, 3.925273], [2.8415, 2.8415, 3.925273], [2.841466, 2e-05, 1.962637], [-2.5e-05, 2.841593, 1.962637], [2.841534, -2e-05, 5.88791], [2.5e-05, 2.841407, 5.88791]]}}, {"material": "BaTiO₃", "is_an_ordered_model_of_an_alloy": false, "strains_along_the_cell_vectors_in_the_plane_percent": [0.6, 0.6], "principal_strains_in_the_plane_percent": [0.6, 0.6], "strain_along_the_growth_percent": -0.43, "mean_bonds_A": {"Ti–O": 2.002}, "mean_B_O_B_angles_degrees": {"in the plane": 179.9, "across the plane": 179.9}, "electronic_permittivity_r2scan": 6.05, "share_of_exact_exchange": 0.165, "orbitals_of_the_edges_r2scan": {"valence": {"O 2p": 1.0}, "conduction": {"Ti 3d": 1.0}}, "gap_eV": {"r²SCAN": 2.133, "HSE06": 3.183, "dielectric-dependent hybrid": 3.165, "that hybrid with spin–orbit coupling": 3.153}, "structure_before_relaxing_A": {"symbols": ["O", "O", "O", "O", "O", "O", "O", "O", "O", "O", "O", "O", "Ti", "Ti", "Ti", "Ti", "Ba", "Ba", "Ba", "Ba"], "cell": [[5.683, 0.0, 0.0], [0.0, 5.683, 0.0], [0.0, 0.0, 7.959291]], "positions": [[1.278675, 1.562825, -0.199005], [4.120175, 1.278675, 0.199005], [1.562825, 4.404325, -0.199005], [4.404325, 4.120175, 0.199005], [0.284118, 0.0, 1.989823], [2.557382, 2.8415, 1.989823], [1.278675, 1.562825, 4.17865], [4.120175, 1.278675, 3.780641], [1.562825, 4.404325, 4.17865], [4.404325, 4.120175, 3.780641], [-0.284118, 0.0, 5.969469], [3.125618, 2.8415, 5.969469], [0.0, 0.0, 0.0], [2.8415, 2.8415, 0.0], [0.0, 0.0, 3.979646], [2.8415, 2.8415, 3.979646], [2.8415, 0.0, 1.989823], [0.0, 2.8415, 1.989823], [2.8415, 0.0, 5.969469], [0.0, 2.8415, 5.969469]]}, "structure_after_relaxing_A": {"symbols": ["O", "O", "O", "O", "O", "O", "O", "O", "O", "O", "O", "O", "Ti", "Ti", "Ti", "Ti", "Ba", "Ba", "Ba", "Ba"], "cell": [[5.683, 0.0, 0.0], [0.0, 5.683, 0.0], [0.0, 0.0, 7.953624]], "positions": [[1.420207, 1.421331, 7.95197], [4.261707, 1.420169, 0.001654], [1.421293, 4.262831, 7.95197], [4.262793, 4.261669, 0.001654], [0.002116, 0.000117, 1.988406], [2.839384, 2.841617, 1.988406], [1.420207, 1.421331, 3.978466], [4.261707, 1.420169, 3.975158], [1.421293, 4.262831, 3.978466], [4.262793, 4.261669, 3.975158], [5.680884, -0.000117, 5.965218], [2.843616, 2.841383, 5.965218], [-0.0, -0.0, 0.0], [2.8415, 2.8415, 0.0], [-0.0, -0.0, 3.976812], [2.8415, 2.8415, 3.976812], [2.84165, -0.000128, 1.988406], [-0.00015, 2.841372, 1.988406], [2.84135, 0.000128, 5.965218], [0.00015, 2.841628, 5.965218]]}}], "superlattice": {"thicknesses_A": {"Ba₀.₅Pb₀.₅TiO₃": 21.6, "BaTiO₃": 25.8}, "atoms_held": [1, 3, 6, 8, 11, 14, 17, 20, 23, 26, 29, 31, 34, 36, 39, 42, 45, 48, 51, 53, 56, 59, 63, 66, 70, 73, 76, 79, 82, 85, 89, 92, 95, 98, 102, 105, 108, 111, 115, 118], "structure_before_relaxing_A": {"symbols": ["O", "O", "O", "O", "O", "O", "O", "O", "O", "O", "O", "O", "O", "O", "O", "O", "O", "O", "O", "O", "O", "O", "O", "O", "O", "O", "O", "O", "O", "O", "O", "O", "O", "Ti", "Ti", "Ti", "Ti", "Ti", "Ti", "Ti", "Ti", "Ti", "Ti", "Ti", "Ba", "Ba", "Ba", "Pb", "Pb", "Pb", "Ba", "Ba", "Pb", "Pb", "Pb", "O", "O", "O", "O", "O", "O", "O", "O", "O", "O", "O", "O", "O", "O", "O", "O", "O", "O", "O", "O", "O", "O", "O", "O", "O", "O", "O", "O", "O", "O", "O", "O", "O", "O", "O", "O", "O", "O", "O", "Ti", "Ti", "Ti", "Ti", "Ti", "Ti", "Ti", "Ti", "Ti", "Ti", "Ti", "Ti", "Ti", "Ba", "Ba", "Ba", "Ba", "Ba", "Ba", "Ba", "Ba", "Ba", "Ba", "Ba", "Ba", "Ba"], "cell": [[5.683, 0.0, 0.0], [0.0, 5.683, 0.0], [0.0, 0.0, 47.438279]], "positions": [[1.412197, 1.429304, 47.438089], [1.412197, 1.429304, 7.850356], [1.412197, 1.429304, 15.700902], [4.270785, 1.429284, 7.850883], [4.270785, 1.429284, 15.701429], [1.412215, 4.253716, 47.437942], [1.412215, 4.253716, 7.850209], [1.412215, 4.253716, 15.700755], [4.270803, 4.253696, 7.850736], [4.270803, 4.253696, 15.701282], [0.000311, 5.682837, 1.962637], [0.000311, 5.682837, 9.813183], [0.000311, 5.682837, 17.663729], [2.841083, 2.841595, 1.962637], [2.841083, 2.841595, 9.813183], [2.841083, 2.841595, 17.663729], [1.412197, 1.429304, 3.925463], [1.412197, 1.429304, 11.776009], [1.412197, 1.429304, 19.626555], [4.270785, 1.429284, 3.924936], [4.270785, 1.429284, 11.775482], [4.270785, 1.429284, 19.626028], [1.412215, 4.253716, 3.92561], [1.412215, 4.253716, 11.776156], [1.412215, 4.253716, 19.626702], [4.270803, 4.253696, 3.925083], [4.270803, 4.253696, 11.775629], [4.270803, 4.253696, 19.626175], [5.682689, 0.000163, 5.88791], [5.682689, 0.000163, 13.738456], [2.841917, 2.841405, 5.88791], [2.841917, 2.841405, 13.738456], [2.841917, 2.841405, 21.589002], [0.0, 0.0, -0.0], [0.0, 0.0, 7.850546], [0.0, 0.0, 15.701092], [2.8415, 2.8415, 7.850546], [2.8415, 2.8415, 15.701092], [0.0, 0.0, 3.925273], [0.0, 0.0, 11.775819], [0.0, 0.0, 19.626365], [2.8415, 2.8415, 3.925273], [2.8415, 2.8415, 11.775819], [2.8415, 2.8415, 19.626365], [2.841466, 2e-05, 1.962637], [2.841466, 2e-05, 9.813183], [2.841466, 2e-05, 17.663729], [5.682975, 2.841593, 1.962637], [5.682975, 2.841593, 9.813183], [5.682975, 2.841593, 17.663729], [2.841534, 5.68298, 5.88791], [2.841534, 5.68298, 13.738456], [2.5e-05, 2.841407, 5.88791], [2.5e-05, 2.841407, 13.738456], [2.5e-05, 2.841407, 21.589002], [1.420207, 1.421331, 23.575753], [1.420207, 1.421331, 31.529378], [1.420207, 1.421331, 39.483002], [4.261707, 1.420169, 23.579061], [4.261707, 1.420169, 31.532686], [4.261707, 1.420169, 39.48631], [4.261707, 1.420169, 0.001654], [1.421293, 4.262831, 23.575753], [1.421293, 4.262831, 31.529378], [1.421293, 4.262831, 39.483002], [4.262793, 4.261669, 23.579061], [4.262793, 4.261669, 31.532686], [4.262793, 4.261669, 39.48631], [4.262793, 4.261669, 0.001654], [0.002116, 0.000117, 25.565813], [0.002116, 0.000117, 33.519437], [0.002116, 0.000117, 41.473062], [2.839384, 2.841617, 25.565813], [2.839384, 2.841617, 33.519437], [2.839384, 2.841617, 41.473062], [1.420207, 1.421331, 27.555873], [1.420207, 1.421331, 35.509497], [1.420207, 1.421331, 43.463122], [4.261707, 1.420169, 27.552566], [4.261707, 1.420169, 35.50619], [4.261707, 1.420169, 43.459813], [1.421293, 4.262831, 27.555873], [1.421293, 4.262831, 35.509497], [1.421293, 4.262831, 43.463122], [4.262793, 4.261669, 27.552566], [4.262793, 4.261669, 35.50619], [4.262793, 4.261669, 43.459813], [5.680884, 5.682883, 21.589002], [5.680884, 5.682883, 29.542626], [5.680884, 5.682883, 37.49625], [5.680884, 5.682883, 45.449873], [2.843616, 2.841383, 29.542626], [2.843616, 2.841383, 37.49625], [2.843616, 2.841383, 45.449873], [0.0, -0.0, 23.577408], [0.0, -0.0, 31.531032], [0.0, -0.0, 39.484656], [2.8415, 2.8415, 23.577408], [2.8415, 2.8415, 31.531032], [2.8415, 2.8415, 39.484656], [2.8415, 2.8415, 0.0], [0.0, -0.0, 27.55422], [0.0, -0.0, 35.507844], [0.0, -0.0, 43.461468], [2.8415, 2.8415, 27.55422], [2.8415, 2.8415, 35.507844], [2.8415, 2.8415, 43.461468], [2.84165, 5.682872, 25.565813], [2.84165, 5.682872, 33.519437], [2.84165, 5.682872, 41.473062], [5.68285, 2.841372, 25.565813], [5.68285, 2.841372, 33.519437], [5.68285, 2.841372, 41.473062], [2.84135, 0.000128, 21.589002], [2.84135, 0.000128, 29.542626], [2.84135, 0.000128, 37.49625], [2.84135, 0.000128, 45.449873], [0.00015, 2.841628, 29.542626], [0.00015, 2.841628, 37.49625], [0.00015, 2.841628, 45.449873]]}, "structure_after_relaxing_A": {"symbols": ["O", "O", "O", "O", "O", "O", "O", "O", "O", "O", "O", "O", "O", "O", "O", "O", "O", "O", "O", "O", "O", "O", "O", "O", "O", "O", "O", "O", "O", "O", "O", "O", "O", "Ti", "Ti", "Ti", "Ti", "Ti", "Ti", "Ti", "Ti", "Ti", "Ti", "Ti", "Ba", "Ba", "Ba", "Pb", "Pb", "Pb", "Ba", "Ba", "Pb", "Pb", "Pb", "O", "O", "O", "O", "O", "O", "O", "O", "O", "O", "O", "O", "O", "O", "O", "O", "O", "O", "O", "O", "O", "O", "O", "O", "O", "O", "O", "O", "O", "O", "O", "O", "O", "O", "O", "O", "O", "O", "O", "Ti", "Ti", "Ti", "Ti", "Ti", "Ti", "Ti", "Ti", "Ti", "Ti", "Ti", "Ti", "Ti", "Ba", "Ba", "Ba", "Ba", "Ba", "Ba", "Ba", "Ba", "Ba", "Ba", "Ba", "Ba", "Ba"], "cell": [[5.683, 0.0, 0.0], [0.0, 5.683, 0.0], [0.0, 0.0, 47.438279]], "positions": [[1.418836, 1.423443, 47.442201], [1.412197, 1.429304, 7.850356], [1.412349, 1.429278, 15.704157], [4.270785, 1.429284, 7.850883], [4.270757, 1.429226, 15.704399], [1.418884, 4.259616, 47.442214], [1.412215, 4.253716, 7.850209], [1.412381, 4.253839, 15.704111], [4.270803, 4.253696, 7.850736], [4.270813, 4.253805, 15.704366], [0.000424, 5.682953, 1.963452], [0.000311, 5.682837, 9.813183], [0.000163, 5.68318, 17.669198], [2.841578, 2.841491, 1.96343], [2.841083, 2.841595, 9.813183], [2.841377, 2.841612, 17.669267], [1.411306, 1.430483, 3.926365], [1.412197, 1.429304, 11.776009], [1.410871, 1.430578, 19.635428], [4.272185, 1.430461, 3.926401], [4.270785, 1.429284, 11.775482], [4.271549, 1.430509, 19.635357], [1.411305, 4.252571, 3.92639], [1.412215, 4.253716, 11.776156], [1.410921, 4.252901, 19.635466], [4.272189, 4.252605, 3.926453], [4.270803, 4.253696, 11.775629], [4.271545, 4.252895, 19.635404], [5.683016, 0.000155, 5.887957], [5.682689, 0.000163, 13.738456], [2.841971, 2.841488, 5.887954], [2.841917, 2.841405, 13.738456], [2.841264, 2.841604, 21.599119], [0.002569, 0.00021, 0.001322], [0.0, 0.0, 7.850546], [9.3e-05, 5.9e-05, 15.704845], [2.8415, 2.8415, 7.850546], [2.841563, 2.841524, 15.704897], [0.000207, 9.8e-05, 3.925175], [0.0, 0.0, 11.775819], [-0.000206, 0.000374, 19.636804], [2.842133, 2.841531, 3.92516], [2.8415, 2.8415, 11.775819], [2.841341, 2.841721, 19.636935], [2.842332, 5.1e-05, 1.955456], [2.841466, 2e-05, 9.813183], [2.841462, 0.000157, 17.669983], [5.685021, 2.841659, 1.984521], [5.682975, 2.841593, 9.813183], [5.683252, 2.84156, 17.664312], [2.84167, 5.683021, 5.88739], [2.841534, 5.68298, 13.738456], [4.5e-05, 2.841455, 5.892142], [2.5e-05, 2.841407, 13.738456], [-0.000429, 2.841553, 21.576945], [1.417724, 1.423794, 23.561216], [1.420207, 1.421331, 31.529378], [1.420968, 1.42072, 39.484359], [4.265115, 1.423871, 23.561074], [4.261707, 1.420169, 31.532686], [4.262496, 1.42083, 39.485461], [4.266691, 1.424402, 0.00392], [1.417695, 4.259459, 23.561246], [1.421293, 4.262831, 31.529378], [1.42087, 4.262227, 39.484374], [4.265103, 4.259409, 23.561029], [4.262793, 4.261669, 31.532686], [4.262347, 4.262314, 39.48543], [4.266584, 4.258679, 0.00391], [4.2e-05, 9.6e-05, 25.556175], [0.002116, 0.000117, 33.519437], [0.000489, -2.3e-05, 41.473189], [2.841615, 2.841569, 25.556207], [2.839384, 2.841617, 33.519437], [2.841632, 2.84149, 41.473196], [1.421434, 1.420232, 27.547285], [1.420207, 1.421331, 35.509497], [1.421683, 1.420221, 43.46303], [4.261856, 1.420308, 27.546871], [4.261707, 1.420169, 35.50619], [4.262245, 1.420303, 43.46294], [1.421324, 4.262808, 27.547384], [1.421293, 4.262831, 35.509497], [1.421633, 4.262711, 43.463029], [4.26173, 4.262912, 27.546825], [4.262793, 4.261669, 35.50619], [4.262187, 4.262702, 43.462947], [5.682611, 5.683264, 21.599026], [5.682091, 5.683054, 29.538622], [5.680884, 5.682883, 37.49625], [5.683636, 5.683013, 45.449314], [2.842518, 2.841534, 29.538618], [2.843616, 2.841383, 37.49625], [2.842041, 2.84152, 45.449309], [-8.4e-05, 0.000212, 23.565284], [0.0, 0.0, 31.531032], [-0.000133, 2.7e-05, 39.485152], [2.841706, 2.841612, 23.565342], [2.8415, 2.8415, 31.531032], [2.841942, 2.84153, 39.48516], [2.844284, 2.841639, 0.001302], [-1e-05, 6.2e-05, 27.548208], [0.0, 0.0, 35.507844], [0.000547, -3e-05, 43.462402], [2.84173, 2.841554, 27.54822], [2.8415, 2.8415, 35.507844], [2.841894, 2.841487, 43.462409], [2.841673, 5.683102, 25.561336], [2.84165, 5.682872, 33.519437], [2.841843, 5.682998, 41.472761], [5.683087, 2.841603, 25.545939], [5.68285, 2.841372, 33.519437], [5.683355, 2.841497, 41.474522], [2.841145, 0.000192, 21.608907], [2.841517, 2.1e-05, 29.539271], [2.84135, 0.000128, 37.49625], [2.842329, 1.6e-05, 45.444875], [8e-05, 2.841532, 29.537562], [0.00015, 2.841628, 37.49625], [0.001185, 2.84153, 45.460096]]}}, "run_times": ["r²SCAN relaxation of a strained layer in the DFT code, 4 runs (20 atoms): 17 to 58 s each on 16 vCPUs (AMD EPYC, Intel Xeon).", "r²SCAN bands and permittivity of a strained layer in the DFT code, 2 runs (20 atoms): 71 to 162 s each on 16 vCPUs (AMD EPYC, Intel Xeon).", "r²SCAN, HSE06, dielectric-dependent hybrid and spin–orbit levels of a strained layer in the DFT code, 2 runs (20 atoms): 116 to 178 s each on 16 vCPUs (AMD EPYC).", "r²SCAN relaxation of the superlattice (120 atoms): 261 s on 16 vCPUs (Intel Xeon)."]}